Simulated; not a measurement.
{"property": "core-level binding energies and their shifts (XPS)", "surface": "bare TiN(100)", "species": "H2O2 (hydrogen peroxide), adsorbed whole. 1 of its O is bonded to 1 Ti of the surface. It donates 1 hydrogen bond.", "structure_from": "r²SCAN+rVV10 in our DFT code relaxed it, after a search with a learned potential. It's the lowest structure found in which the adsorbate stays whole, but the search also met a lower product of a reaction. In that functional it lies at -0.97 eV from the clean slab and the free adsorbate.", "series": ["Core levels after adsorption of oxidants on bare TiN(100), changing the oxidant", "Core levels after adsorption of H2O2 on the metals, nitrides and oxides that meet in selective deposition, changing the surface"], "slab": "The slab was cut from the bulk crystal, with 4 atomic layers. The lowest 2 are held at the bulk's places. Here its cell has 52 Ti, 52 N, 2 O and 2 H in all, on 1.16 nm², which makes 0.86 of the added species per nm².", "definition": "A binding energy is the energy that takes one electron out of that atom's core shell, with the other electrons relaxed and the nuclei held, as in the main line of an X-ray photoelectron spectrum (XPS). It counts from the Fermi level. For a shift from a gas, the clean face's work function is added. A shift is this line less the other, so that a positive one is a higher binding energy. Its initial-state part is the change in the depth of the shell's Kohn–Sham level without a hole, and its final-state part is the rest, which is negative where the hole is better screened. Satellites, multiplets and vibrations are left out.", "method": "Plane-wave PAW DFT in VASP 6.6.1, in r²SCAN, RPBE and PBEsol, all on that one structure, with a cutoff of 450 eV, real-space projectors, Gaussian smearing of 0.15 eV, a Γ-centred 3×3 mesh, and the Coulomb kernel cut off across the vacuum. The PAW files are Ti_sv, N_GW, O and H. Each energy is the difference of two self-consistent total energies, with and without the hole (ΔSCF). The hole is spherical and has no spin, and the rest of the core is frozen. The runs have no spin. The electron goes to the Fermi level. Our own classical correction, for a charge and its mirror image with the calculated dipole, takes out the repulsion of the hole's periodic images. Charges are Bader's, from critic2, and count the hole's own. They're only a rough guide to a shift, since a hole makes its atom's basin swell, and the border between two atoms of one element moves easily. So a species' gain of Bader electrons overstates what the hole draws from the slab, most of all where its atom is bonded to the surface. A bond here is a distance within about 0.4 Å of the sum of two covalent radii.", "scale": "The calculation gives only differences, so each functional is made to match one measured line of each element, which no shift depends on: O 1s at 539.9 eV in H2O gas (as given by Ozaki et al., 2016); Ti 2p3/2 at 453.8 eV from the Fermi level in titanium (as given by the X-Ray Data Booklet); N 1s at 405.52 eV in NH3 gas (as given by Jana and Herbert, 2023).", "known_errors": "Our lab check was on faces of metals, clean and with atoms or small molecules. r²SCAN missed 19 measured shifts of the substrate's own top atoms by 0.07 eV on average, or 20% of their mean size (RPBE by 0.06 eV and PBEsol by 0.06 eV), and by 0.1 at most, and had the right sign in 15 of the 15 of 0.2 eV or more. It missed 34 binding energies by 0.20 eV on average, or 0.05% (RPBE by 0.26 eV and PBEsol by 0.27 eV), and by 0.7 at most. In a change of those from one species or surface to another it missed by 0.29 eV, or 23% of the changes' mean size. That met our own marks. It had no case like this one, with such a species on this sort of substrate, so these values' errors may be larger. The scale of Ti is set in a metallic crystal, and carries over to other materials less well. On such scales r²SCAN's binding energies of gases were off from measurements by -0.1 to +0.1 eV for Sn, -1.2 to -0.3 eV for Ti, -1.1 to -0.3 eV for Cr, +0.3 to +0.4 eV for Fe and +0.2 to +0.9 eV for Co (at most 0.3%), and no other element was tested. A distance between such a line and another element's has that error too, and shifts between like compounds should be surer. On the molecules by which we chose the PAW files, r²SCAN's shifts differed on average from those of all-electron PySCF, whose whole core relaxes, by 0.03 eV for O (2%; 8 molecules; 0.05 eV in the final-state part alone), 0.09 eV for Ti (3%; 3 molecules; 0.10 eV in the final-state part alone) and 0.04 eV for N (1%; 8 molecules; 0.02 eV in the final-state part alone). In tests on Al, Cu or Ru, a line moved by 0.02 eV on average and 0.07 at most with the holes twice as far apart, at the same coverage (6 holes, in PBEsol); by 0.01 eV on average and 0.02 at most with a finer k-mesh (6 holes, in PBEsol); by 0.04 eV on average and 0.14 at most with a cutoff of 600 eV and exact projectors (6 holes, in r²SCAN). At the top of a tall species the holes' distance moved one by 0.11 eV. No thicker slab of a metal was tested. No shift of a surface species from a free molecule was checked against measurements, and such a one also has the error of the face's vacuum level. The lines are for this coverage, and include the field of the species in the other cells. In three PBEsol tests outside metals, a quarter of the coverage moved a line by 0.14 to 0.37 eV, or 14 to 27% of the species' change to the vacuum level. A line also depends on its structure: bonds 0.02 Å shorter moved one molecule's Hf 4f by 0.22 eV.", "substrate": {"about": "Its own lines are of a hole in a supercell of 128 atoms of the bulk crystal, at the slab's calculated lattice. The scales' crystals have lattices of their own, so even a pure metal's line can differ a little from the one that sets its scale.", "binding_energy_eV": {"Ti 2p3/2": {"r²SCAN": 454.73, "RPBE": 454.75, "PBEsol": 454.76}, "N 1s": {"r²SCAN": 397.22, "RPBE": 397.22, "PBEsol": 397.43}}, "clean_face's_work_function_eV": {"r²SCAN": 2.71, "RPBE": 2.63, "PBEsol": 2.91}, "work_function_with_the_species_in_r²SCAN_eV": 3.01}, "lines": [{"line": "O 1s", "atom": "O1", "which_is": "O in H2O2, bonded to H and O, and to Ti of the surface", "atoms_like_it_with_itself": 1, "bond_lengths_ang": {"H": [0.97], "O": [1.46], "surface Ti": [2.26]}, "height_over_the_clean_face's_outermost_heavy_atom_ang": 2.2, "binding_energy_eV": {"r²SCAN": 533.57, "RPBE": 533.4, "PBEsol": 533.49}, "shifts": [{"from": "free H2O2's O bonded to H and O", "eV": {"r²SCAN": -4.6, "RPBE": -4.82, "PBEsol": -4.58}, "initial-state_part_in_r²SCAN_eV": 0.54, "final-state_part_in_r²SCAN_eV": -5.14}], "in_r²SCAN": {"bader_charge_without_and_with_the_hole_e": [-0.72, null], "species'_gain_of_bader_electrons_with_the_hole": 0.94, "correction_for_the_hole's_images_already_included_eV": 0.0}}, {"line": "O 1s", "atom": "O2", "which_is": "O in H2O2, bonded to H and O", "atoms_like_it_with_itself": 1, "bond_lengths_ang": {"H": [1.0], "O": [1.46]}, "hydrogen_bonds": ["donated to N, 1.81 Å from the H"], "height_over_the_clean_face's_outermost_heavy_atom_ang": 2.7, "binding_energy_eV": {"r²SCAN": 532.25, "RPBE": 532.13, "PBEsol": 532.18}, "shifts": [{"from": "free H2O2's O bonded to H and O", "eV": {"r²SCAN": -5.91, "RPBE": -6.08, "PBEsol": -5.89}, "initial-state_part_in_r²SCAN_eV": -0.32, "final-state_part_in_r²SCAN_eV": -5.59}], "in_r²SCAN": {"bader_charge_without_and_with_the_hole_e": [-0.64, -0.6], "species'_gain_of_bader_electrons_with_the_hole": 0.99, "correction_for_the_hole's_images_already_included_eV": 0.0}}, {"line": "Ti 2p3/2", "atom": "Ti3", "which_is": "surface Ti bonded to 5 N, and to O of the species", "atoms_like_it_with_itself": 1, "bond_lengths_ang": {"N": [2.05, 2.1, 2.11, 2.15, 2.16], "species O": [2.26]}, "height_over_the_clean_face's_outermost_heavy_atom_ang": -0.1, "binding_energy_eV": {"r²SCAN": 454.83, "RPBE": 454.83, "PBEsol": 454.84}, "shifts": [{"from": "the substrate's own line", "eV": {"r²SCAN": 0.11, "RPBE": 0.08, "PBEsol": 0.08}, "initial-state_part_in_r²SCAN_eV": 0.19, "final-state_part_in_r²SCAN_eV": -0.08}], "in_r²SCAN": {"bader_charge_without_and_with_the_hole_e": [1.85, 1.48], "correction_for_the_hole's_images_already_included_eV": 0.0}}], "agreement_of_the_functionals": {"shifts_whose_sign_they_agree_on": 2, "shifts_whose_sign_they_disagree_on": 0, "other_shifts_within_0.1_eV_of_zero_in_one_or_more": 1, "their_mean_span": "0.16 eV, or 4% of the shifts' mean size"}, "clean_face's_top_atoms'_binding_energies_in_r²SCAN_eV": ["Ti bonded to 5 N, 0.2 Å deep: 454.80", "Ti bonded to 6 N, 2.2 Å deep: 454.55"], "structure": {"about": "In Å, with z along the outward normal. The atoms with lines are numbered, and the rest of the species and the slab's nearest atoms follow.", "cell_ang": [[10.77, 0.0, 0.0], [0.0, 10.77, 0.0], [0.0, 0.0, 20.0]], "atoms": ["O1 0.00 0.00 0.00", "O2 1.32 0.36 0.52", "Ti3 -0.08 0.12 -2.26", "H 0.01 -0.97 0.10", "H 1.79 0.47 -0.35", "N 2.03 0.53 -2.14", "N -0.05 0.11 -4.31", "N -2.13 -0.31 -2.16", "N -0.47 2.19 -2.17", "N 0.36 -1.98 -2.15", "Ti 1.61 2.61 -2.31", "Ti 2.44 -1.57 -2.32", "Ti -2.11 -0.31 -4.31", "Ti -0.46 2.17 -4.32", "Ti 0.36 -1.95 -4.31", "Ti 2.01 0.52 -4.30", "Ti -2.54 1.77 -2.31", "Ti -1.71 -2.39 -2.32", "Ti 4.11 0.94 -2.32", "N -2.54 1.76 -4.30"]}, "run_times": ["the ground state of a slab in VASP, in PBEsol and then RPBE and then r²SCAN (108 atoms): 2,588 s on 16 vCPUs (AMD EPYC).", "a core hole of a slab in VASP, in PBEsol and then RPBE and then r²SCAN, 3 runs (108 atoms): 3,296 to 4,869 s each on 16 vCPUs (AMD EPYC, Intel Xeon)."]}